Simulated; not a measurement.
{"formula": "GdFe2", "space_group": "Fd-3m", "property": "surface energy and work function", "of": {"face": "(1 0 0)", "termination": "half a plane of Fe, with Gd at 0.92 Å beneath it as cut"}, "method": {"name": "r²SCAN on a slab", "program": "dft", "known_error": "In our r²SCAN tests on four faces of Fe and Ni, work functions were 0.25 to 1.0 eV too low, and Fe's mean surface energy matched measurement; other magnets' are untested."}, "notes": ["The slab was started in the crystal's magnetic order, and no other was tried at the face.", "The surface stress is rough: in our test on one face of a metal, it went from 0.8 to 1.9 N/m with the mesh and the thickness.", "The moments are sizes, for each element's outermost atoms, however deep those lie. Each is within a sphere whose radius is about 0.4 of its atom's shortest bond, so a change in that bond at the face changes the value by that alone.", "The cut leaves half of one plane on each side, and a face that ends in a whole plane can have very different values.", "The cut breaks 36.7 Gd–Fe (3.06 Å), 14.7 Fe–Fe (2.61 Å) and 7.3 Gd–Gd (3.20 Å) bonds per nm², for the two new faces together.", "The slab is bare and stoichiometric. A learned potential (PET-OMat, with Tb for Gd) chose its cut and starting positions, from which r²SCAN relaxed it. A reconstruction may have been missed, and no other thickness was tried.", "The remaining notes are on the crystal's structure and ground state.", "r²SCAN puts the magnetic metals Cr, Fe and Co too low in energy beside many of their compounds, so one that has been made can seem unstable, most of all where that element is among its competing phases.", "r²SCAN can give a metal moments that are too large, or that the real one lacks, and can choose the wrong order."], "values": {"surface_energy_J_per_m2": 1.48, "work_function_eV": 3.1, "tensile_surface_stress_averaged_over_directions_N_per_m": 1.4, "outer_atoms_move_out_from_slab_middle_A": {"Fe": -0.24}, "moment_within_spheres_of_topmost_atoms_μB": {"Fe": 2.92, "Gd": 7.51}, "their_moment_within_spheres_in_the_crystal_μB": {"Fe": 2.64, "Gd": 7.62}}, "structure": {"origin_choice": 2, "cell": {"a": 7.383}, "sites": [["Gd", "8a", 0.125, 0.125, 0.125], ["Fe", "16d", 0.5, 0.5, 0.5]], "relaxed_in": "r²SCAN", "starting_structure": "a calculated one from the Materials Project", "slab": {"atoms": 36, "thickness_A": 11.1, "surface_cell": {"a": 5.22, "b": 10.44, "gamma": 90.0}}}, "ground_state": {"method": "r²SCAN", "program": "dft", "energy_above_hull_meV_per_atom": 8, "magnetic_order": "ferrimagnetic"}, "notes_on_the_results": {"notes": ["Another cut of this face gives 1.59 J/m², as the mean of its two sides.", "Another cut of this face gives 1.52 J/m²."]}, "run_times": {"this_property": ["The learned potential PET-OMat, first guess at the structure, which DFT may not use (6 atoms): 7 s on 4 vCPUs (AMD EPYC).", "The learned potential PET-OMat, screening and relaxations of candidate slabs, 3 runs (at most 96 atoms): from 27 s (1 face) to 2.3 min (7 faces) on 16 vCPUs (AMD EPYC), summing to 3.3 min.", "r²SCAN relaxation in a fixed cell, 7 runs (spin-polarised, cell with vacuum): from 32 s (18 atoms, 49 k-points, 4 steps) to 3.1 min (48 atoms, 20 k-points, 5 steps) on 16 vCPUs (AMD EPYC), summing to 12 min.", "r²SCAN single point, 11 runs (spin-polarised): from 42 s (18 atoms, 121 k-points, cell with vacuum) to 5.0 min (48 atoms, 48 k-points, cell with vacuum) on 16 vCPUs, summing to 23 min.", "r²SCAN single point, 3 runs (6 atoms, spin-polarised): from 96 s (1,936 k-points) to 3.2 min (2,200 k-points) on 4 vCPUs (AMD EPYC), summing to 6.6 min.", "Together these used 11 vCPU-hours.", "These runs were for 7 cuts of its faces together."]}}